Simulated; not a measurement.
{"formula": "SrCaMgIn", "space_group": "F-43m", "property": "optical response and colour of a metal", "method": {"name": "r²SCAN", "program": "dft", "known_error": "In our tests on 21 metals, its reflectance near 633 nm missed the measured one by 4 percentage points in the median, but by 19 to 28 in copper, TiN and AuAl₂, and in an earlier test by 38 in VN."}, "notes": ["The spectrum is that of independent particles, without local fields or spin–orbit coupling. The free electrons' damping isn't calculated, but taken as 0.1 eV. The transitions between bands are smeared by 0.1 eV, and their lifetimes, which would smooth peaks and dips, are left out.", "A reflectance is a flat surface's at normal incidence, and the colour is that of its mirror reflection in daylight. They and ε are means over polarisations. The film is free-standing and has that mean ε, and the sunlight is AM1.5G. The sphere is far smaller than the wavelength, and a value for a range is a mean over photon energy.", "The lowest plasmon is taken as the first energy at which ε₁ rises through zero with an ε₂ under 2, or under 5 if that zero is sharp. The strongest peak of energy loss can lie far higher. Over 8 eV ε₁ often grazes zero, so the plasmon can be many eV wide, and another zero could have counted. Its energy hasn't been tested against measurement."], "structure": {"cell": {"a": 7.976}, "sites": [["Sr", "4a", 0, 0, 0], ["Ca", "4b", 0.5, 0.5, 0.5], ["Mg", "4c", 0.25, 0.25, 0.25], ["In", "4d", 0.75, 0.75, 0.75]], "relaxed_in": "r²SCAN", "starting_structure": "a calculated one from the Alexandria database"}, "values": {"unscreened_plasma_energy_of_free_electrons_eV": 4.34, "lowest_plasmon_eV": 9.97, "interband_onset_eV": null, "reflectance_percent": {"450 nm": 67, "550 nm": 65, "633 nm": 60, "650 nm": 59}, "permittivity_at_633_nm": {"ε1": -5.7, "ε2": 20}, "interband_ε2": {"0.5 eV": 63, "0.75 eV": 30, "1 eV": 20, "1.25 eV": 14, "1.5 eV": 13, "2 eV": 19, "3 eV": 5.3, "5 eV": 2.4}, "plasmonic_quality_−ε1/ε2_at_633_nm": 0.28, "colour_CIELAB": {"L*": 84, "a*": -3, "b*": -2, "C*": 4}, "sunlight_absorbed_by_an_opaque_piece_percent": 38, "daylight_through_a_10_nm_film_percent": 26, "absorption_of_a_small_sphere_in_water_um2_per_um3": {"400 to 700 nm": 25, "700 to 1350 nm": 7.9}, "mean_interband_ε2_from_800_to_2500_nm": 26}, "ground_state": {"method": "r²SCAN", "program": "dft", "energy_above_hull_meV_per_atom": 30, "magnetic_order": "none"}, "notes_on_the_results": {"notes": ["The mean ε₁ first rises through zero at 1.52 eV, but with an ε₂ of 14 that is too damped to count as a plasmon. The lowest zero that is sharp, or has little loss, is the plasmon at 9.97 eV.", "Up to 8 eV, the mean ε₂ of the transitions between bands has local peaks of 66 at 0.6 eV, 22 at 1.8 eV and 3.2 at 5.4 eV. It is already over 1 at 0.3 eV, the lowest energy that is looked at, so no onset is given. A clear window, in which it stays under 1 just above the plasmon, is looked for only where the plasmon lies under 5 eV.", "Between 0.5 and 5 eV, a small sphere of it in water absorbs with its most prominent peak at 4.81 eV, where its cross-section for each volume is 176 μm² per μm³ and ε is −2.6 + 2.6i. The sphere's plasmon needs ε₁ near −3.5 and a small ε₂."]}, "run_times": {"this_property": ["r²SCAN single point with independent-particle optics (4 atoms, 8×8×8 k-mesh, 67 bands, k·p interpolation between the k-points): 20 s on 4 vCPUs (AMD EPYC)."]}}